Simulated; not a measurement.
{"material": "Ruddlesden–Popper Sr₃Ti₂O₇, as a (001) film at −3% biaxial strain", "wanted": "its permittivity, soft modes and gap, as a capacitor's dielectric", "series": ["Ruddlesden–Popper Sr₃Ti₂O₇, as a (001) film under biaxial strain: the strain changes", "Ruddlesden–Popper Srₙ₊₁TiₙO₃ₙ₊₁, as a (001) film at −3% biaxial strain: n changes"], "method": "Plane-wave PAW DFT in VASP 6.6.1 (a patched build, r10), at 0 K and without spin, in a neutral periodic cell, Sr₆Ti₄O₁₄. It has a cutoff of 600 eV, mostly the GW potentials, a correction for Pulay stress, and 16 k-points, moved a quarter of a step off Γ. The learned potential PET-MAD searched for distortions from 33 shaken starts, and PBEsol relaxed its lowest 2 minima and went on from the lowest. Each functional relaxed the atoms and the lattice itself, and went on downhill wherever a vibration at Γ was unstable, alone or with a strain, whose stiffness was taken from the learned potential. So only distortions with this cell's period were tried. The film is a bulk cell with no surfaces, which can stretch and shear out of its plane. Its strain is counted from the stress-free cell's lattice in the same functional, made tetragonal at its own volume, and is positive in tension. Force constants are by central differences: along all 69 directions in PBEsol, and along the soft and polar ones (14 in r²SCAN+rVV10 and 13 in the LDA) in the others, with PBEsol's between the rest. Optical permittivities and Born charges are by perturbation theory, which VASP doesn't have for meta-GGAs. So each permittivity that is labelled r²SCAN+rVV10 has that functional's structure and forces, but PBEsol's optical part and Born charges on that structure. For fields of 1 MV/cm, the atoms are relaxed at fixed strain under the field's forces on their zero-field Born charges, with the symmetry that the field leaves. Gaps are on a finer mesh through Γ. A hybrid's is for the r²SCAN+rVV10 structure, as PBEsol's gap there plus the hybrid's change from it on a coarse mesh. The dielectric-dependent hybrid is PBE0 with its share of exact exchange set to 1 over PBEsol's mean optical permittivity there.", "definitions": "Permittivities are relative and at fixed strain, for one domain with classical ions at 0 K, and have no part from moving walls, hopping defects or carriers. a, b and c are the conventional axes of the ideal Ruddlesden–Popper structure, as this cell deforms them. Where it shears them, values along a, b and c are along the three perpendicular directions that lie nearest to them. A mean is a third of the trace. A numerical range is for every force constant being 0.1 eV/Å² stiffer or softer, and a permittivity is given as over a value where a direction that carries a dipole is too flat to resolve. The permittivity between two fields is the change in electric displacement over the change in field, each applied to the relaxed cell. An axis's soft mode is the lowest transverse vibration that gives at least a tenth of the ions' permittivity along it, or else the one that gives most. Where several give about a tenth, a slight change in the forces can change which that is. Even with no strain, a film's plane can split equal vibrations, and so their share. A negative frequency is an imaginary one. A polar distortion is one that allows a polarisation which the ions on their ideal sites wouldn't, and may be only a dopant's off-centring. Shifts are from the nearest ideal sites, less the anions' mean shift. Their polarisation has no part from the electrons, and includes that of the atoms that move around a dopant or vacancy, which isn't ferroelectricity. Space groups hold within 0.012 Å, and coordinations are Hoppe's effective ones. A cell's framework is the bonds of the cations on Ti's sites, up to 1.3 times each one's mean length. The cell counts as its phase while it keeps most of the ideal framework's bonds, gains few others, and keeps roughly its shape, so it may be tilted, distorted, or rebuilt around a dopant.", "known_errors": ["Against measurements, where the first method is judged by marks that were set beforehand. In these checks alone, a cell with any polar distortion counts as having a 1/ε of 0, since none of the measured crystals is ferroelectric.", "1/ε of titanates and KTaO₃ at room temperature, in r²SCAN+rVV10, PBEsol and the LDA: 5 values are off by a mean 46%, 61% and 32%, or with signs −43%, −61% and −12% (mark 20%). That misses. Scored again afterwards, with each polar cell's own permittivity: 5 values are off by a mean 36%, 42% and 32%, or with signs −33%, −41% and −12%.", "1/ε of rutile, titanates and BaZrO₃ under 50 K, in r²SCAN+rVV10, PBEsol and the LDA: 6 values are off by a mean 32%, 49% and 31%, or with signs −27%, −49% and −2.7% (mark 20%). That misses.", "1/ε between undoped oxides or their axes, in r²SCAN+rVV10, PBEsol and the LDA: 20 changes are off by 23%, 24% and 26% of their mean size (mark 50%); the sign is right in 20, 20 and 20 of 20 (mark 80%). That passes. Scored again afterwards, with each polar cell's own permittivity: 20 changes are off by 24%, 26% and 26% of their mean size; the sign is right in 20, 19 and 20 of 20.", "Whether a crystal, alloy or strained film is ferroelectric when cold, in r²SCAN+rVV10, PBEsol and the LDA: it's right in 17, 15 and 17 of 19 (mark 80%). That passes.", "Anatase's soft mode under strain, with no measurement on strained rutile, in r²SCAN+rVV10, PBEsol and the LDA: 3 changes are off by 113%, 121% and 62% of their mean size (mark 50%); the sign is right in 3, 3 and 3 of 3 (mark 100%). That misses.", "SrTiO₃'s permittivity between ±1 MV/cm at room temperature, from a fit that is probably extrapolated, and which of two directions in rutile a field lowers more, in r²SCAN+rVV10, PBEsol and the LDA: 1 value is off by 39%, 54% and 17%, or with signs 39%, 54% and 17% (mark 30%); the sign is right in 1, 1 and 1 of 1 (mark 100%). That misses.", "Undoped oxides' soft modes at room temperature, in r²SCAN+rVV10, PBEsol and the LDA: 11 values are off by a mean 17%, 27% and 15%, or with signs −14%, −27% and −9% (mark 15%). That misses.", "Lattice constants from rutile to RuO₂, IrO₂ and SnO₂, in r²SCAN+rVV10, PBEsol and the LDA: 6 changes are off by 10%, 17% and 16% of their mean size (mark 20%); the sign is right in 6, 6 and 6 of 6 (mark 100%). That passes.", "Undoped oxides' lattice constants at room temperature, in r²SCAN+rVV10, PBEsol and the LDA: 12 values are off by a mean 0.2%, 0.3% and 1.2%, or with signs −0.2%, −0.3% and −1.2% (mark 0.5%). That passes.", "Undoped oxides' optical permittivity, which for the first method is PBEsol's on its structure, in r²SCAN+rVV10, PBEsol and the LDA: 7 values are off by a mean 15%, 16% and 15%, or with signs 15%, 16% and 15% (mark 10%). That misses.", "Undoped oxides' gaps, mostly optical ones, in HSE06, the dielectric-dependent hybrid, r²SCAN+rVV10, PBEsol and the LDA: 18 values are off by a mean 8%, 6%, 29%, 42% and 40%, or with signs −2.6%, 3.0%, −29%, −42% and −40% (mark 10%); 11 changes are off by 38%, 20%, 38%, 48% and 43% of their mean size (mark 50%); the sign is right in 10, 11, 10, 9 and 10 of 11 (mark 80%). That passes.", "A ferroelectric cell's permittivity is that of one frozen domain. So a dopant or strain that makes it more polar can lower it here, and yet raise it at room temperature, by bringing the Curie point nearer. No such permittivity has a check against measurements.", "A finer k-mesh moved a soft mode's force constant by up to 0.1 eV/Å² in rutile, anatase and SrTiO₃, which is about 3% of a permittivity of 100, and 30% of one of 1,000. Equivalent axes can differ by as much. Four cases were repeated whole on finer meshes, which moved their gaps by under 1%.", "In the first 63 repeats in Quantum ESPRESSO, with other potentials, PBEsol's 1/ε differed by a median 3%. Soft crystals differed more: KTaO₃'s permittivity was about 330 here and 2,500 there, and BaO's 109 and 75.", "The learned potential slightly favours polar forms. Of the first 135 cells that were searched again from another seed, two ended lower, by 1 and 4 meV per formula unit. "], "static_permittivity_normal_to_the_film": {"r²SCAN+rVV10": 38.6, "PBEsol": 40.4, "LDA": 35.0}, "static_permittivity_along_a_b_c": {"r²SCAN+rVV10": [54.2, 54.2, 38.6], "PBEsol": [63.3, 63.3, 40.4], "LDA": [54.2, 54.2, 35.0]}, "mean_static_permittivity": {"r²SCAN+rVV10": 49.0, "PBEsol": 55.7, "LDA": 47.8}, "optical_permittivity_along_a_b_c": {"PBEsol on the r²SCAN+rVV10 structure": [5.63, 5.63, 5.19], "PBEsol": [5.62, 5.62, 5.2], "LDA": [5.64, 5.64, 5.21]}, "normal to the film": {"static_permittivity's_numerical_range": {"r²SCAN+rVV10": [37.9, 39.3], "PBEsol": [39.6, 41.1], "LDA": [34.5, 35.5]}, "permittivity_between_fields_of_±1_MV_per_cm": {"r²SCAN+rVV10": 38.5, "PBEsol": 40.5, "LDA": 35.1}, "polarisation_gained_in_each_field_uC_per_cm2": {"r²SCAN+rVV10": [3.32, 3.32], "PBEsol": [3.5, 3.5], "LDA": [3.02, 3.02]}, "energy_stored_in_each_field_J_per_cm3": {"r²SCAN+rVV10": [1.65, 1.65], "PBEsol": [1.76, 1.76], "LDA": [1.52, 1.52]}}, "soft_mode_along_a_b_c_per_cm": {"r²SCAN+rVV10": [212, 212, 194], "PBEsol": [142, 142, 210], "LDA": [209, 209, 226]}, "its_share_of_the_ions'_permittivity": {"r²SCAN+rVV10": [0.2, 0.2, 0.12], "PBEsol": [0.11, 0.11, 0.45], "LDA": [0.14, 0.14, 0.37]}, "the_cell's_lowest_and_highest_optical_vibration_per_cm": {"PBEsol": [91, 863]}, "gap_eV": {"r²SCAN+rVV10": 2.7, "PBEsol": 2.31, "LDA": 2.34, "HSE06": 3.85, "dielectric-dependent hybrid": 3.96}, "dielectric-dependent_hybrid's_share_of_exact_exchange": 0.182, "space_group": {"r²SCAN+rVV10": "Ccce", "PBEsol": "Ccce", "LDA": "Ccce"}, "a_b_c_A": {"r²SCAN+rVV10": [3.774, 3.774, 20.846], "PBEsol": [3.77, 3.77, 20.803], "LDA": [3.734, 3.734, 20.624]}, "angles_deg": {"r²SCAN+rVV10": [90.0, 90.0, 90.0], "PBEsol": [90.0, 90.0, 90.0], "LDA": [90.0, 90.0, 90.0]}, "volume_per_formula_unit_A3": {"r²SCAN+rVV10": 148.44, "PBEsol": 147.82, "LDA": 143.79}, "mean_polar_shift_of_Ti_along_a_b_c_A": {"r²SCAN+rVV10": [0.0, 0.0, 0.0], "PBEsol": [0.0, 0.0, 0.0], "LDA": [0.0, 0.0, 0.0]}, "mean_angle_at_the_anions_that_join_octahedra_deg": {"r²SCAN+rVV10": 168.9, "PBEsol": 167.5, "LDA": 166.6}, "as_a_film": {"normal_along_a_b_c": [0.0, 0.0, 1.0], "mean_stress_in_the_plane_GPa": {"r²SCAN+rVV10": -9.3, "PBEsol": -8.3, "LDA": -8.8}, "energy_over_the_stress-free_cell_meV_per_formula_unit": {"r²SCAN+rVV10": 282.4, "PBEsol": 254.9, "LDA": 260.4}}, "what_explains_them_in_r²SCAN+rVV10": {"by_element": {"Sr": {"mean_bond_A": 2.644, "shortest_bond_A": 2.513, "coordination": 9.3, "largest_shift_A": 0.07, "mean_PBEsol_born_charge_along_a_b_c_e": [2.45, 2.45, 2.69]}, "Ti": {"mean_bond_A": 1.929, "shortest_bond_A": 1.901, "coordination": 5.9, "largest_shift_A": 0.03, "mean_PBEsol_born_charge_along_a_b_c_e": [7.34, 7.34, 5.44]}, "O": {"largest_shift_A": 0.23, "mean_PBEsol_born_charge_along_a_b_c_e": [-3.14, -3.14, -2.71]}}, "framework's_bonds": {"ideal": 24, "lost": 0, "new": 0}, "valence_edge": {"over_the_mean_potential_at_the_oxygen_cores_eV": 121.9, "elements'_shares": {"O": 0.97}}, "conduction_edge": {"over_the_mean_potential_at_the_oxygen_cores_eV": 124.6, "elements'_shares": {"Ti": 0.95}}}, "changes": {"from": "Ruddlesden–Popper Sr₃Ti₂O₇, as a (001) film at 0% biaxial strain", "1000 over the static permittivity normal to the film": {"r²SCAN+rVV10": -9.9, "PBEsol": -9.2, "LDA": -8.5, "methods_agree_on_the_sign": "yes"}, "1000 over the mean static permittivity": {"r²SCAN+rVV10": 10.5, "PBEsol": 10.8, "LDA": 9.8, "methods_agree_on_the_sign": "yes"}, "the permittivity between fields of ±1 MV/cm normal to the film": {"r²SCAN+rVV10": 10.6, "PBEsol": 11.0, "LDA": 8.1, "methods_agree_on_the_sign": "yes"}, "the gap, in eV": {"r²SCAN+rVV10": 0.35, "PBEsol": 0.39, "LDA": 0.43, "HSE06": 0.38, "dielectric-dependent hybrid": 0.35, "methods_agree_on_the_sign": "yes"}}, "r²SCAN+rVV10_structure": {"cell_A": [[3.774, 3.774, 0.0], [3.774, -3.774, 0.0], [-1.887, -1.887, -10.423]], "fractional_positions": {"Sr": "0.1867 0.5000 0.3734; 0.0000 0.5000 0.0000; 0.6867 0.0000 0.3734; 0.3133 0.0000 0.6266; 0.5000 0.0000 0.0000; 0.8133 0.5000 0.6266", "Ti": "0.4031 0.5000 0.8062; 0.0969 0.0000 0.1938; 0.9031 0.0000 0.8062; 0.5969 0.5000 0.1938", "O": "0.1845 0.2198 0.8084; 0.1240 0.7198 0.8084; 0.3072 0.5000 0.6145; 0.3155 0.2802 0.1916; 0.6845 0.2802 0.8084; 0.1928 0.0000 0.3855; 0.8072 0.0000 0.6145; 0.0000 0.0000 0.0000; 0.3760 0.7802 0.1916; 0.6240 0.7802 0.8084; 0.8760 0.7198 0.1916; 0.8155 0.2198 0.1916; 0.6928 0.5000 0.3855; 0.5000 0.5000 0.0000"}}, "run_times": ["a search with the learned potential PET-MAD, 2 runs (24 atoms): 74 to 75 s each on 16 vCPUs (AMD EPYC, Intel Xeon).", "PBEsol relaxation in VASP, 5 runs (24 atoms): 180 to 703 s each on 16 vCPUs (AMD EPYC, Intel Xeon).", "PBEsol forces on displaced atoms in VASP, 5 runs (24 atoms): 628 to 1,211 s each on 16 vCPUs (AMD EPYC).", "r²SCAN+rVV10 relaxation in VASP, 2 runs (24 atoms): 973 to 1,451 s each on 16 vCPUs (AMD EPYC, Intel Xeon).", "PBEsol permittivity and Born charges by perturbation theory in VASP, 3 runs (24 atoms): 983 to 2,142 s each on 16 vCPUs (AMD EPYC).", "r²SCAN+rVV10 forces on displaced atoms in VASP, 7 runs (24 atoms): 976 to 2,254 s each on 16 vCPUs (AMD EPYC).", "r²SCAN+rVV10 relaxation under constant forces in VASP (24 atoms): 932 s on 16 vCPUs (Intel Xeon).", "r²SCAN+rVV10 levels on a fine mesh in VASP (24 atoms): 415 s on 16 vCPUs (AMD EPYC).", "PBEsol relaxation under constant forces in VASP (24 atoms): 335 s on 16 vCPUs (AMD EPYC).", "PBEsol levels on a fine mesh in VASP, 3 runs (24 atoms): 149 to 179 s each on 16 vCPUs (AMD EPYC).", "LDA relaxation in VASP, 2 runs (24 atoms): 263 to 554 s each on 16 vCPUs (Intel Xeon).", "LDA forces on displaced atoms in VASP, 3 runs (24 atoms): 247 to 796 s each on 16 vCPUs (AMD EPYC).", "LDA permittivity and Born charges by perturbation theory in VASP (24 atoms): 1,198 s on 16 vCPUs (AMD EPYC).", "LDA relaxation under constant forces in VASP (24 atoms): 219 s on 16 vCPUs (Intel Xeon).", "LDA levels on a fine mesh in VASP (24 atoms): 153 s on 16 vCPUs (AMD EPYC).", "HSE06 single point in VASP, 2 runs (24 atoms): 482 to 593 s each on 32 vCPUs (AMD EPYC, Intel Xeon).", "dielectric-dependent hybrid single point in VASP (24 atoms): 595 s on 32 vCPUs (AMD EPYC)."]}